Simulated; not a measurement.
{"formula": "Ag4CuF5", "space_group": "I4/m", "property": "a calculation that gave no result", "of": {"calculation": "magnetocrystalline anisotropy", "settings": {"functional": "r2SCAN", "self-consistent": false}}, "method": {"name": "magnetocrystalline anisotropy, for the crystal as relaxed in r²SCAN", "program": "dft"}, "notes": ["The remaining notes are on the crystal's structure and ground state.", "Without a U, r²SCAN can turn an insulating oxide or halide with moments into a metal.", "r²SCAN can give a metal moments that are too large, or that the real one lacks, and can choose the wrong order."], "caution": "The crystal's structure or ground state is in some doubt; see the notes after the results.", "structure": {"cell": {"a": 8.691, "c": 3.724}, "sites": [["Ag", "8h", 0.1421, 0.405, 0], ["Cu", "2a", 0, 0, 0], ["F", "2b", 0, 0, 0.5], ["F", "8h", 0.1338, 0.8049, 0]], "relaxed_in": "r²SCAN", "starting_structure": "a calculated one from the Open Quantum Materials Database"}, "ground_state": {"method": "r²SCAN", "program": "dft", "energy_above_hull_meV_per_atom": 12, "magnetic_order": "antiferromagnetic"}, "notes_on_the_results": {"notes": ["The anisotropy is not settled, since the spins' response to spin–orbit coupling could not be solved.", "The remaining notes are on the crystal's structure and ground state.", "In its magnetic order, a distortion strains the crystal by up to 2.8% and shifts atoms by up to 0.04 Å, which is averaged out in the structure that is given."]}, "run_times": {"this_calculation": ["r²SCAN single point with force-theorem magnetic anisotropy, stopped by an error (20 atoms, 144 k-points, spin-polarised): 2.3 min on 16 vCPUs (AMD EPYC)."]}}